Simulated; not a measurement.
{"material": "amorphous B₅₁Ca₄₉ oxide", "family": "silicate glasses and oxynitrides", "design": {"base": "B", "second": "Ca", "second_percent": 49, "third": null, "third_percent": 0, "fourth": null, "fourth_percent": 0, "nitrogen": 0}, "nominal_atomic_percent": {"B": 22.62, "Ca": 21.73, "O": 55.65}, "method": "One cell of this glass, which learned potentials quenched from the melt and DFT then relaxed. One cell's values scatter about the glass's. Springs kept the hot anions from pairing. So fast a quench leaves more disorder than a real glass has, and the composition may really crystallise or unmix. VASP then calculated the cells in r²SCAN+rVV10 at one k-point, without spin. A cell counts as relaxed if no force is over 0.15 eV/Å. A learned potential proposes how the ions follow a strain or a field, and directions in which it slides are pinned. That can leave one cell's modulus a fifth too high. The moduli are Voigt's averages, an upper bound. Neighbours are counted within 1.32 times the cation's usual distance to its three nearest anions, and their means are over the cations. The mean bond length averages each kind of bond's median. The formation energy is from the elements' crystals and molecules, whose runs had their own cutoff and k-meshes, with no correction. The electrons' responses are plain r²SCAN's. The spectrum is of independent electrons on a finer mesh, with the empty bands raised by HSE06's shift. Tauc's line is fitted where α is 30,000 to 200,000 per cm, and no gap is given where it ends well below the cells' lowest transitions. The index is at 633 nm, from ε∞ in a finite field, with that spectrum's dispersion.", "check_against_measurements": {"summary": "Against measurements on dense films and bulk glasses of oxides and oxynitrides, this method's mean error, and its root-mean-square error in a change, were: density 1% low and 5% (45 cases); Young's modulus 18% low and 21% (29 cases); index 1% high and 3% (34 cases); dielectric constant κ 3% low and 37% (76 cases); Tauc gap 13% low and 23% (31 cases, and 1 with no value). Over amorphous materials of all sorts, they were 1% high and 2% for 50 bond lengths, and 1% high and 13% for 53 coordination numbers. No formation energy or thermal conductivity was compared.", "properties": {"density": {"bar": "met", "least_change_taken_as_resolved": "12%"}, "Young's modulus": {"bar": "missed, with an error in a change of 21% (23% among films), against a bar of 11% and 64% for predicting no change", "least_change_taken_as_resolved": "26%"}, "refractive index": {"bar": "missed, with an error in a change of 4.1% among films, against a bar of 3.5% and 19% for predicting no change", "least_change_taken_as_resolved": "7%"}, "dielectric constant κ": {"bar": "missed, with an error in a change of 37% (45% among films), against a bar of 15% and 90% for predicting no change", "least_change_taken_as_resolved": "57%"}, "Tauc gap": {"bar": "missed, with an error in a change of 23%, against a bar of 9% and 39% for predicting no change", "least_change_taken_as_resolved": "26%"}, "mean bond length": {"bar": "missed, with an error in a change of 2.7% among films, against a bar of 2% and 22% for predicting no change", "least_change_taken_as_resolved": "4%"}, "mean coordination number": {"bar": "missed, with an error in a change of 13% (15% among films), against a bar of 10% and 69% for predicting no change", "least_change_taken_as_resolved": "17%"}}}, "atoms_in_the_cell": {"B": 22, "Ca": 21, "O": 54}, "density_g_per_cm3": 2.714, "youngs_modulus_gpa": 60.119, "mean_coordination": 4.674, "mean_bond_length_angstrom": 2.045, "formation_energy_ev_per_atom": -3.011, "bulk_modulus_gpa": 66.236, "shear_modulus_gpa": 22.287, "failures": [], "structure_from_the_learned_potential": {"cubic_cell_side_angstrom": 10.603, "positions_angstrom": {"B": [[9.545, 0.419, 5.852], [0.495, 9.69, 0.736], [5.714, 5.862, 4.095], [1.133, 5.312, 4.277], [8.924, 0.241, 1.479], [2.213, 0.651, 6.727], [8.802, 7.077, 3.675], [5.389, 3.176, 9.763], [2.893, 2.93, 9.423], [7.784, 1.232, 4.571], [10.316, 6.994, 8.717], [1.795, 0.656, 4.271], [5.823, 2.472, 4.424], [6.703, 6.471, 8.365], [1.763, 4.375, 2.217], [2.253, 7.965, 0.296], [3.602, 9.84, 3.885], [2.661, 6.062, 6.114], [9.278, 2.276, 7.709], [6.741, 9.718, 8.336], [8.76, 5.221, 2.077], [6.003, 6.713, 0.149]], "Ca": [[5.085, 7.642, 6.083], [1.218, 8.484, 5.892], [10.321, 2.644, 3.17], [4.1, 6.087, 2.032], [8.461, 7.965, 6.197], [6.844, 3.377, 2.023], [8.461, 4.576, 9.161], [8.266, 4.653, 5.286], [3.679, 1.684, 1.744], [7.265, 1.171, 10.008], [0.763, 4.387, 7.161], [8.173, 8.341, 0.44], [6.137, 9.143, 3.01], [0.452, 2.188, 10.457], [5.38, 0.391, 6.379], [0.207, 6.115, 0.712], [5.293, 4.302, 7.127], [10.206, 9.752, 8.471], [3.11, 3.081, 4.687], [3.468, 6.294, 9.146], [3.251, 10.507, 9.112]], "O": [[7.737, 6.088, 7.564], [9.881, 9.75, 5.802], [2.368, 6.611, 0.546], [9.205, 2.257, 9.071], [7.913, 9.724, 9.07], [2.957, 7.144, 6.857], [1.782, 3.454, 8.873], [7.622, 10.443, 1.419], [1.647, 6.291, 5.145], [0.847, 3.82, 1.399], [1.607, 1.225, 5.544], [6.998, 0.198, 4.736], [6.184, 5.577, 5.365], [8.761, 4.311, 3.075], [7.018, 6.773, 9.71], [4.029, 10.13, 2.653], [1.767, 1.5, 3.235], [4.934, 6.997, 3.932], [6.605, 9.028, 7.155], [3.367, 1.196, 7.125], [4.139, 3.559, 9.181], [9.284, 1.551, 1.419], [9.185, 1.23, 4.744], [7.882, 8.022, 3.885], [10.43, 7.622, 7.502], [5.096, 2.282, 3.332], [10.018, 7.749, 9.832], [5.296, 2.618, 5.656], [9.432, 1.01, 7.118], [9.894, 9.793, 1.463], [7.265, 2.516, 4.302], [5.718, 10.597, 8.697], [2.174, 9.928, 4.214], [9.009, 6.601, 2.315], [3.014, 3.968, 2.48], [1.302, 5.563, 2.924], [1.627, 10.226, 7.382], [8.593, 4.854, 0.786], [5.92, 5.034, 3.043], [5.401, 6.421, 7.997], [0.762, 10.52, 10.317], [2.973, 8.486, 9.899], [10.558, 5.646, 8.904], [5.093, 5.733, 0.069], [9.263, 3.435, 7.009], [2.818, 1.842, 10.247], [5.506, 2.506, 0.34], [9.488, 6.503, 4.705], [4.387, 9.529, 4.949], [6.091, 7.649, 1.122], [0.81, 4.094, 4.756], [6.472, 3.365, 8.956], [3.109, 4.797, 6.329], [1.29, 8.618, 1.097]]}}, "structure_relaxed_by_dft": {"cubic_cell_side_angstrom": 10.594, "positions_angstrom": {"B": [[9.536, 0.419, 5.837], [0.496, 9.661, 0.737], [5.719, 5.875, 4.09], [1.102, 5.328, 4.27], [8.914, 0.229, 1.497], [2.205, 0.652, 6.732], [8.812, 7.085, 3.655], [5.391, 3.185, 9.747], [2.893, 2.921, 9.401], [7.782, 1.24, 4.56], [10.301, 6.987, 8.701], [1.774, 0.664, 4.273], [5.82, 2.475, 4.423], [6.709, 6.471, 8.357], [1.76, 4.38, 2.21], [2.266, 7.935, 0.292], [3.59, 9.834, 3.886], [2.652, 6.063, 6.114], [9.264, 2.269, 7.707], [6.735, 9.699, 8.337], [8.753, 5.228, 2.069], [6.009, 6.698, 0.153]], "Ca": [[5.067, 7.635, 6.086], [1.207, 8.469, 5.877], [10.303, 2.657, 3.166], [4.115, 6.088, 2.032], [8.448, 7.964, 6.177], [6.841, 3.388, 2.023], [8.461, 4.572, 9.152], [8.276, 4.668, 5.296], [3.68, 1.696, 1.741], [7.261, 1.163, 10.013], [0.766, 4.372, 7.152], [8.166, 8.332, 0.443], [6.131, 9.146, 3.017], [0.459, 2.177, 10.449], [5.371, 0.387, 6.386], [0.208, 6.119, 0.708], [5.296, 4.3, 7.115], [10.188, 9.745, 8.458], [3.1, 3.077, 4.698], [3.471, 6.249, 9.134], [3.243, 10.486, 9.121]], "O": [[7.744, 6.084, 7.554], [9.869, 9.738, 5.793], [2.378, 6.575, 0.538], [9.199, 2.244, 9.074], [7.911, 9.708, 9.07], [2.944, 7.142, 6.87], [1.774, 3.427, 8.844], [7.608, 10.418, 1.435], [1.649, 6.294, 5.137], [0.858, 3.809, 1.385], [1.591, 1.231, 5.552], [6.991, 0.209, 4.744], [6.19, 5.587, 5.362], [8.752, 4.329, 3.078], [7.027, 6.762, 9.706], [4.018, 10.13, 2.652], [1.764, 1.514, 3.237], [4.922, 7.006, 3.933], [6.591, 9.006, 7.154], [3.364, 1.197, 7.129], [4.135, 3.569, 9.169], [9.271, 1.543, 1.429], [9.188, 1.229, 4.723], [7.875, 8.014, 3.876], [10.399, 7.616, 7.483], [5.085, 2.306, 3.331], [10.004, 7.741, 9.822], [5.299, 2.611, 5.663], [9.404, 1.007, 7.105], [9.887, 9.772, 1.469], [7.264, 2.524, 4.292], [5.71, 10.582, 8.702], [2.161, 9.925, 4.226], [9.012, 6.612, 2.29], [3.015, 3.989, 2.497], [1.272, 5.563, 2.913], [1.623, 10.208, 7.385], [8.585, 4.847, 0.78], [5.937, 5.058, 3.031], [5.402, 6.423, 7.997], [0.763, 10.498, 10.309], [2.99, 8.455, 9.885], [10.561, 5.639, 8.89], [5.104, 5.707, 0.072], [9.246, 3.437, 7.013], [2.828, 1.839, 10.237], [5.517, 2.515, 0.338], [9.509, 6.508, 4.682], [4.379, 9.53, 4.955], [6.082, 7.641, 1.123], [0.785, 4.101, 4.753], [6.475, 3.37, 8.933], [3.112, 4.797, 6.327], [1.29, 8.579, 1.09]]}}, "run_times": ["melt and quench on the learned potential PET-MAD-S 1.6 (with VASP's single points, to correct its pressure), 6 runs (97 to 99 atoms): 5,561 to 5,909 s each on 4 vCPUs (AMD EPYC).", "r²SCAN+rVV10 relaxation in VASP, 6 runs (97 to 99 atoms): 267 to 1,005 s each on 16 vCPUs (AMD EPYC).", "r²SCAN response to a field in VASP, 4 runs (97 to 99 atoms): 1,252 to 1,696 s each on 16 vCPUs (AMD EPYC).", "r²SCAN+rVV10 force constants in VASP, 4 runs (97 to 99 atoms): 440 to 664 s each on 16 vCPUs (AMD EPYC, Intel Xeon).", "r²SCAN+rVV10 elastic constants in VASP, with no result: 1,174 s on 16 vCPUs (AMD EPYC).", "HSE06 levels in VASP, 4 runs (97 to 99 atoms): 143 to 219 s each on 16 vCPUs (AMD EPYC).", "r²SCAN optical spectrum in VASP, 4 runs (97 to 99 atoms): 506 to 567 s each on 16 vCPUs (AMD EPYC).", "r²SCAN+rVV10 elastic constants in VASP, 5 runs (97 to 99 atoms): 674 to 1,887 s each on 16 vCPUs (AMD EPYC)."]}